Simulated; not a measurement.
{"formula": "LuRh3C", "space_group": "Pm-3m", "property": "Seebeck coefficient against doping and temperature", "of": {"carriers": "electrons"}, "method": {"name": "Boltzmann equation at a constant relaxation time, on r²SCAN's bands with spin–orbit coupling", "program": "The DFT code and BoltzTraP2 26.3.1", "known_error": "In our tests on six undoped semimetals at 300 K, it had the wrong sign in four, and missed the measured coefficients by 9 to 177 μV/K. In later tests with the DFT code on ScAs and WSi₂, whose bands overlap by over 1 eV, it had the right signs, and missed their small coefficients by up to 7 μV/K. Our only test on a doped crystal whose bands overlap by over 0.1 eV in r²SCAN was Cu₃SbSe₄, which is really a semiconductor, and there it missed measured coefficients by up to 340 μV/K."}, "notes": ["Each mass is that of one parabolic band with as many electrons and the same conductivity or Seebeck coefficient. Those are of the electrons alone, and count the undoped crystal's own among them.", "While one sign of carrier conducts, the coefficient depends on how the relaxation time changes with energy, and not on its length. The second set of values has scattering in proportion to the density of states, which in doped crystals missed measurements by more, nearly always falling short, and sometimes had the wrong sign. Among undoped semimetals it had the measured sign in CoSi, NbP, NbAs, TaAs and ScAs, but on r²SCAN's bands not in Fe₂VAl.", "Doping only moves the Fermi level in the static crystal's bands, which is crude at 10²¹ per cm³. Phonon drag and polarons are left out, and whether the crystal can be so doped or so heated isn't calculated."], "caution": "Some of these results are doubtful; see the notes after them.", "values": {"net_doping_per_cm3": [1e+18, 1e+19, 1e+20, 1e+21], "seebeck_coefficient_microvolt_per_K": {"300 K": [-11, -11, -14, -18], "600 K": [1, 0, -6, -32], "900 K": [14, 13, 7, -36]}, "seebeck_coefficient_with_scattering_by_density_of_states_microvolt_per_K": {"300 K": [42, 40, 28, -1], "600 K": [38, 38, 37, 12], "900 K": [22, 22, 24, 23]}, "conductivity_over_relaxation_time_1e18_per_ohm_m_s": {"300 K": [42, 42, 43, 59], "600 K": [47, 47, 47, 60], "900 K": [56, 56, 56, 62]}, "undoped_seebeck_coefficient_microvolt_per_K": {"300 K": -11, "600 K": 1, "900 K": 14}, "undoped_seebeck_coefficient_with_scattering_by_density_of_states_microvolt_per_K": {"300 K": 42, "600 K": 38, "900 K": 22}, "undoped_conductivity_over_relaxation_time_1e18_per_ohm_m_s": {"300 K": 42, "600 K": 47, "900 K": 56}, "undoped_carriers_of_each_sign_per_cm3": {"300 K": 3.3e+20, "600 K": 4.1e+20, "900 K": 6e+20}, "fermi_level_above_the_conduction_band_bottom_eV": {"300 K": [0.07, 0.07, 0.09, 0.22], "600 K": [0.07, 0.08, 0.09, 0.22], "900 K": [0.09, 0.09, 0.1, 0.21]}, "conductivity_mass_in_electron_masses": {"300 K": [0.92, 0.92, 0.9, 0.87], "600 K": [0.9, 0.9, 0.89, 0.89], "900 K": [0.91, 0.91, 0.91, 0.94]}, "seebeck_mass_in_electron_masses": {"300 K": [1.9, 1.9, 1.8, 1.5], "600 K": [1.7, 1.7, 1.7, 1.6], "900 K": [1.7, 1.7, 1.7, 1.7]}, "highest_power_factor_over_relaxation_time_1e10_W_per_m_K2_s": {"300 K": 1.9, "600 K": 6.2, "900 K": 8.0}, "doping_at_that_power_factor_per_cm3": {"300 K": 1e+21, "600 K": 1e+21, "900 K": 1e+21}, "seebeck_coefficient_at_that_power_factor_microvolt_per_K": {"300 K": -18, "600 K": -32, "900 K": -36}, "overlap_of_these_bands_eV": 0.51}, "structure": {"cell": {"a": 4.118}, "sites": [["Lu", "1a", 0, 0, 0], ["Rh", "3c", 0, 0.5, 0.5], ["C", "1b", 0.5, 0.5, 0.5]], "relaxed_in": "r²SCAN", "starting_structure": "a calculated one from the Materials Project"}, "ground_state": {"method": "r²SCAN", "program": "dft", "energy_above_hull_meV_per_atom": 27, "magnetic_order": "none"}, "notes_on_the_results": {"notes": ["The undoped crystal's own electrons and holes change the coefficient by 10 μV/K or more up to 10²¹ per cm³ at 300 K, up to 10²¹ at 600 K and up to 10²¹ at 900 K, and the second set's often at heavier doping and lower temperature too. Those values, of which some even have their sign reversed, hang on the overlap, and on giving electrons and holes the same relaxation time. r²SCAN can close a real gap. HSE06 gives these bands no gap.", "The bands have an overlap of 0.51 eV, against an overlap of 0.89 eV without spin–orbit coupling. A narrow gap or an overlap can change much with the method, and these results with it.", "Within 0.3 eV of their bottom, the conduction bands have minima at Γ (one valley, shared by 2 bands).", "BoltzTraP2 interpolated the bands from 431 k-points that symmetry leaves distinct, and misses further points in and around the overlap by about 1 meV.", "If the real crystal has a gap, even HSE06 may leave it too narrow or closed, since the structure was relaxed without one, which can move the bonds that set it.", "The undoped values hang on the overlap, and the coefficient above all on the assumption that electrons and holes have the same relaxation time. At 300 K the two sets disagree even in its sign, so the bands alone don't settle it.", "The highest power factor is sought among the dopings of 10¹⁷ to 10²¹ per cm³ that give the coefficient the carriers' own sign, and leave the Fermi level within 0.5 eV of the overlap. At 300, 600 and 900 K it is still rising at one of those limits. At 300, 600 and 900 K its coefficient is under 100 μV/K in size, so the carriers' own conduction of heat would leave a poor thermoelectric."]}, "run_times": {"this_property": ["r²SCAN+SOC single point with band energies, 2 runs (5 atoms, 686 k-points): 20 s (bands at 35 k-points) and 31 s (bands at 66 k-points) on 4 vCPUs (Intel Xeon).", "r²SCAN+SOC single point with band energies, 2 runs (5 atoms, 686 k-points): 5 s (bands at 130 k-points) and 10 s (bands at 232 k-points) on 16 vCPUs.", "BoltzTraP2, band interpolation and Boltzmann transport (5 atoms, 7 bands, 431 irreducible k-points): 31 s on 4 vCPUs (AMD EPYC).", "BoltzTraP2, band interpolation and search for valleys (5 atoms, 7 bands, 431 irreducible k-points): 25 s on 4 vCPUs (AMD EPYC).", "Together these used 11 vCPU-minutes."]}}